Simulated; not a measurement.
{"title": "On InF₃(01-12), one In atom takes 1 Br in exchange for the surface's halide", "sort": "ligand exchange", "process": "A model of a step in thermal atomic layer etching. Materials and reagents are varied systematically, so this pair needn't be a known or workable etch.", "surface": "InF₃(01-12). The reacting atom is one of the top In atoms, chosen for its low coordination. It starts with 6 F as neighbours, of which no F is terminal.", "notation": "Each energy is that of its equation's right side less the left, so it's negative where energy is released. What isn't in square brackets is a gas.", "series": [{"series": "On fluorides and fluorinated surfaces, a metal atom takes 1 Br in exchange for the surface's halide", "what_changes": "the surface", "here": "InF₃(01-12)"}, {"series": "On InF₃(01-12), one In atom takes 1 of an anionic ligand in exchange for the surface's halide", "what_changes": "the ligand", "here": "Br"}, {"series": "On InF₃(01-12), one In atom takes one Br after another", "what_changes": "their number", "here": 1}], "method": {"slab": "The slab was cut from the crystal, at r²SCAN+rVV10's lattice, as a stoichiometric and nonpolar one whose ending the learned potential PET-MAD chose. Both its sides were relaxed in r²SCAN+rVV10 before its lowest atoms were held. As it relaxed, the face rebuilt itself, so that its top octahedra share edges in pairs, and none has a terminal F. For this record DFT relaxed all but the 24 held atoms of the slab's 96 (In₂₄F₇₂), in a periodic cell of 11.46 by 11.74 Å at 61° (1.17 nm²) that is 30 Å high.", "dft": "Plane-wave PAW DFT in our DFT code, with a cutoff of 570 eV (around which the plane waves fade out), the Γ point alone, Gaussian smearing of 0.02 eV and a dipole correction. Each gas is one molecule in a box, at the same cutoff. Structures were converged on r²SCAN+rVV10's own forces, to 0.03 eV/Å unless a doubt says otherwise, by our optimiser, in which a learned potential only chooses the next point. Each energy is then a single point with a search for lower electronic states, magnetic ones included. The values in HSE06-D3(BJ), rev-vdW-DF2, RPBE and ωB97M-V are such single points on r²SCAN+rVV10's structures, and not those methods' own minima or saddles. RPBE has no dispersion term, so can put a state that dispersion binds, as it does a large adsorbed molecule, far too high.", "search": "Each changed surface was searched with the potential PET-MAD-S 1.6, learned from r²SCAN without spin, with D3(BJ) added, in 144 to 480 relaxations from random starts, short hot dynamics, ligands placed anew and hops of anions. Only forms in which every ligand is whole and bonded to the reacting atom, and no other metal atom has moved by over 1.6 Å, were counted. Those counts include a deeper search, from new starts and with more moves of anions, for the surface without its In atom and 3 F. The vacancy was also searched without the limit on moves, which found nothing over 0.1 eV below the given form. More starts were then made from these states' forms and their relatives' (with other ligands, or more or fewer, on this slab or a like one), and most were first relaxed and ranked with a second learned potential. Such a start led DFT to the given form of [the surface without its In atom and 3 F]. This record's counts and times leave out that ranking, and the starts that weren't kept. Molecules' shapes and spins were searched with the learned potential OrbMol-v2. DFT relaxed the lowest one or few of each, and its own lowest is given. A lower form may exist.", "crystal": "The bulk crystal is InF₃ in the space group R-3c, relaxed in r²SCAN+rVV10, with a 5×5×5 mesh of k-points."}, "known_errors": ["This sort missed our check against the temperatures at which chlorosilanes and TiCl₄ begin to etch fluoride powders, which tests only an order. Over 17 cases, the energy of an atom's whole removal from one flat face in r²SCAN+rVV10 put 28 of 38 like pairs (74%) in the measured order, where the mark was 75% and chance gives 50%. Those cases rest on seven slabs, and no other ligand or sort of surface was tested.", "A search with twice the effort and another seed led DFT to a form of one of the changed surfaces over 0.1 eV lower in 11 of 46 repeated cases (by up to 1.33 eV). Those repeats were made without any deeper search. On halides, slabs with 1.5 to 2.1 times the atoms changed 12 cases' energies by 0.076 eV on average (2.1% of their mean size), and by at most 0.22. VASP, on the same structures and where it found the same total moments, changed 26 cases' energies by 0.035 eV on average (1.3% of their mean size), and by at most 0.18. A finer k-mesh changed 24 cases' energies by 0.007 eV on average (0.2% of their mean size), and by at most 0.08.", "With two or more ligands on the atom, one search alone can miss a far lower form. ", "Molecules and crystals passed our check of the changes between like cases, against measured or tabulated enthalpies, which include the vibrations that these energies lack. r²SCAN+rVV10's mean errors, with their shares of the enthalpies' mean size, were 0.17 eV (5%) for 19 sublimations of halides, 0.10 eV (9%) for 13 gaseous dimers and adducts, 0.31 eV (33%) for 9 gas reactions that each exchange two to four F for Cl (half of it from InF₃ alone) and 0.33 eV (35%) for 4 reactions that form gaseous acetylacetonates. In the first two groups its values mostly lie above the enthalpies. On r²SCAN+rVV10's structures the four shares were 4, 8, 50 and 52% in HSE06-D3(BJ); 11, 10, 39 and 46% in rev-vdW-DF2; 43, 42, 41 and 53% in RPBE; 4, 5, 35 and 24% in ωB97M-V.", "Energies are electronic ones, extrapolated to no smearing, with no zero-point, thermal or entropy terms and no spin–orbit coupling. They hold for this slab and coverage, and the slab's size wasn't varied for this case.", "These are differences between minima. No barrier was calculated, nor any decomposition of the ligands, and each gas is the one written molecule, though some would condense or form larger ones."], "values": [{"quantity": "energy to take up the last ligand from its acid", "definition": "[the starting surface] + HBr → [the surface with 1 Br on its In atom and 1 F fewer] + HF", "eV": {"r²SCAN+rVV10": -0.5, "HSE06-D3(BJ)": -0.66, "rev-vdW-DF2": -0.54, "RPBE": -0.37, "ωB97M-V": -0.51}, "agreement": "The 4 methods with dispersion agree on the sign, and span 0.16 eV, or 32% of r²SCAN+rVV10's value. RPBE, without dispersion, has the same sign as r²SCAN+rVV10."}, {"quantity": "energy for the atom to leave with its ligands", "definition": "[the surface with 1 Br on its In atom and 1 F fewer] → [the surface without its In atom and 3 F] + InF₂Br", "eV": {"r²SCAN+rVV10": 4.47, "HSE06-D3(BJ)": 4.1, "rev-vdW-DF2": 3.53, "RPBE": 2.03, "ωB97M-V": 4.28}, "agreement": "The 4 methods with dispersion agree on the sign, and span 0.94 eV, or 21% of r²SCAN+rVV10's value. RPBE, without dispersion, has the same sign as r²SCAN+rVV10."}, {"quantity": "energy for the atom to leave as its plain halide", "definition": "[the starting surface] → [the surface without its In atom and 3 F] + InF₃", "eV": {"r²SCAN+rVV10": 4.86, "HSE06-D3(BJ)": 4.41, "rev-vdW-DF2": 3.85, "RPBE": 2.49, "ωB97M-V": 4.68}, "agreement": "The 4 methods with dispersion agree on the sign, and span 1.01 eV, or 21% of r²SCAN+rVV10's value. RPBE, without dispersion, has the same sign as r²SCAN+rVV10."}, {"quantity": "energy of the whole removal from this site", "definition": "[the starting surface] + HBr → [the surface without its In atom and 3 F] + InF₂Br + HF", "eV": {"r²SCAN+rVV10": 3.97, "HSE06-D3(BJ)": 3.43, "rev-vdW-DF2": 2.99, "RPBE": 1.66, "ωB97M-V": 3.77}, "agreement": "The 4 methods with dispersion agree on the sign, and span 0.98 eV, or 25% of r²SCAN+rVV10's value. RPBE, without dispersion, has the same sign as r²SCAN+rVV10."}, {"quantity": "energy of the whole removal from the bulk crystal", "definition": "[one In atom's share of the bulk crystal] + HBr → InF₂Br + HF", "eV": {"r²SCAN+rVV10": 2.78, "HSE06-D3(BJ)": 2.35, "rev-vdW-DF2": 2.08, "RPBE": 1.12, "ωB97M-V": 2.6}, "agreement": "The 4 methods with dispersion agree on the sign, and span 0.70 eV, or 25% of r²SCAN+rVV10's value. RPBE, without dispersion, has the same sign as r²SCAN+rVV10."}, {"quantity": "dimerisation energy of the product", "definition": "2 InF₂Br → (InF₂Br)₂", "eV": {"r²SCAN+rVV10": -2.17, "HSE06-D3(BJ)": -1.97, "rev-vdW-DF2": -1.79, "RPBE": -1.42, "ωB97M-V": -2.09}, "agreement": "The 4 methods with dispersion agree on the sign, and span 0.38 eV, or 18% of r²SCAN+rVV10's value. RPBE, without dispersion, has the same sign as r²SCAN+rVV10."}, {"quantity": "energy to take up the last ligand from another reagent", "definition": "[the starting surface] + SiBr₄ → [the surface with 1 Br on its In atom and 1 F fewer] + SiFBr₃", "eV": {"r²SCAN+rVV10": -1.05, "HSE06-D3(BJ)": -1.07, "rev-vdW-DF2": -1.02, "RPBE": -0.83, "ωB97M-V": -1.04}, "agreement": "The 4 methods with dispersion agree on the sign, and span 0.05 eV, or 5% of r²SCAN+rVV10's value. RPBE, without dispersion, has the same sign as r²SCAN+rVV10."}, {"quantity": "energy of the whole removal from this site by that reagent", "definition": "[the starting surface] + SiBr₄ → [the surface without its In atom and 3 F] + InF₂Br + SiFBr₃", "eV": {"r²SCAN+rVV10": 3.42, "HSE06-D3(BJ)": 3.03, "rev-vdW-DF2": 2.51, "RPBE": 1.2, "ωB97M-V": 3.24}, "agreement": "The 4 methods with dispersion agree on the sign, and span 0.91 eV, or 27% of r²SCAN+rVV10's value. RPBE, without dispersion, has the same sign as r²SCAN+rVV10."}], "states": {"about": "All of these are r²SCAN+rVV10's, unless a key names another method. An atom's number is its place in the cell, and a bonded neighbour is any atom within about 1.3 times the sum of the covalent radii. A slab's gap and edges are those of the whole thin slab at its k-points, surface states and underside included, so they aren't the material's own. Where a molecule has no bound empty level, its LUMO is a state of its box. The dipole is the whole cell's, and is positive where its positive end is on top. Numbers differ from state to state. Positions are those of the reacting atom, its ligands and their bonded neighbours, or of the atoms around a vacancy, with the vacuum along +z.", "each": [{"state": "the starting surface", "formula": "In₂₄F₇₂", "bonded_neighbours_Å": {"In22": "F41 2.08, F42 2.08, F74 2.09, F86 2.09, F88 2.10, F91 2.13"}, "bonds_that_tie_it_to_the_surface_Å": {"In22": [2.08, 2.08, 2.09, 2.09, 2.1, 2.13]}, "bader_charges_e": {"In22": 2.23}, "gap_eV": {"r²SCAN+rVV10": 4.75, "HSE06-D3(BJ)": 6.19}, "band_edges_from_the_vacuum_eV": {"r²SCAN+rVV10": {"highest_filled": -9.62, "lowest_empty": -4.87}, "HSE06-D3(BJ)": {"highest_filled": -10.73, "lowest_empty": -4.55}}, "dipole_e_Å": -0.01, "positions_Å": "In22 2.01 -0.08 14.93; F41 0.46 1.10 15.64; F42 1.37 0.62 13.08; F74 3.32 1.38 15.64; F86 3.42 -1.03 13.72; F88 0.45 -1.48 14.90; F91 3.22 -1.28 16.20"}, {"state": "the surface with 1 Br on its In atom and 1 F fewer", "formula": "In₂₄BrF₇₁", "other_starts_relaxed_by_dft_lie_higher_by_eV": [0.36], "bonded_neighbours_Å": {"In22": "F41 2.07, F42 2.08, F86 2.08, F88 2.10, F74 2.10, Br96 2.69"}, "bonds_that_tie_it_to_the_surface_Å": {"In22": [2.07, 2.08, 2.08, 2.1, 2.1]}, "ligands'_bonds_to_metal_atoms_Å": ["Br: Br96–In22 2.69, Br96–In24 2.67"], "rise_from_its_starting_place_Å": 0.07, "bader_charges_e": {"In22": 2.13, "Br96": -0.49}, "gap_eV": {"r²SCAN+rVV10": 3.27, "HSE06-D3(BJ)": 4.2}, "band_edges_from_the_vacuum_eV": {"r²SCAN+rVV10": {"highest_filled": -8.05, "lowest_empty": -4.78}, "HSE06-D3(BJ)": {"highest_filled": -8.64, "lowest_empty": -4.45}}, "dipole_e_Å": 0.03, "positions_Å": "In22 1.94 -0.05 15.00; In24 4.42 -2.55 14.93; F41 0.33 1.07 15.68; F42 1.38 0.61 13.11; F74 3.20 1.53 15.55; F86 3.42 -1.03 13.91; F88 0.42 -1.50 14.88; Br96 3.34 -1.23 16.98"}, {"state": "HBr", "formula": "HBr", "bonded_neighbours_Å": {"H1": "Br2 1.42"}, "bader_charges_e": {"H1": 0.13, "Br2": -0.13}}, {"state": "HF", "formula": "HF", "bonded_neighbours_Å": {"H1": "F2 0.92"}, "bader_charges_e": {"H1": 0.72, "F2": -0.72}}, {"state": "the surface without its In atom and 3 F", "formula": "In₂₃F₆₉", "other_starts_relaxed_by_dft_lie_higher_by_eV": [0.22, 0.49, 0.71, 0.75], "bonded_neighbours_Å": {"F41": "In21 2.05, In8 2.10", "In21": "F40 1.93, F34 2.05, F41 2.05, F81 2.09, F69 2.09", "F40": "In21 1.93", "F84": "In9 2.07, In23 2.17", "F72": "In20 2.10, In17 2.14", "In23": "F59 2.07, F75 2.09, F68 2.10, F87 2.10, F74 2.15, F84 2.17", "F87": "In23 2.10, In9 2.14", "In9": "F84 2.07, F77 2.09, F82 2.10, F88 2.10, F43 2.10, F87 2.14"}, "gap_eV": {"r²SCAN+rVV10": 3.93, "HSE06-D3(BJ)": 5.39}, "dipole_e_Å": -0.36, "positions_Å": "In9 -5.19 -0.58 14.92; In21 -0.12 1.24 14.42; In23 -7.16 -3.26 14.96; F40 -0.06 1.31 16.34; F41 1.30 0.51 13.12; F72 3.00 3.24 15.85; F84 -6.94 -1.30 14.07; F87 -6.02 -2.05 16.24"}, {"state": "InF₂Br", "formula": "InBrF₂", "bonded_neighbours_Å": {"In1": "F2 1.93, F3 1.93, Br4 2.41"}, "bader_charges_e": {"In1": 1.82, "F2": -0.69, "F3": -0.69, "Br4": -0.43}, "homo_lumo_gap_eV": {"r²SCAN+rVV10": 4.44, "HSE06-D3(BJ)": 5.31}, "positions_Å": "In1 8.07 8.58 8.07; F2 8.14 9.75 9.60; F3 8.51 9.46 6.41; Br4 7.49 6.24 8.21"}, {"state": "InF₃", "formula": "InF₃", "bonded_neighbours_Å": {"In1": "F4 1.92, F3 1.92, F2 1.92"}, "bader_charges_e": {"In1": 2.05, "F4": -0.68}}, {"state": "(InF₂Br)₂", "formula": "In₂Br₂F₄", "bonded_neighbours_Å": {"In1": "F2 1.92, F3 2.10, F7 2.10, Br4 2.41", "In5": "F6 1.92, F7 2.10, F3 2.10, Br8 2.41"}, "bader_charges_e": {"In1": 1.88, "In5": 1.88, "F7": -0.74, "Br8": -0.44}}, {"state": "SiBr₄", "formula": "SiBr₄", "bonded_neighbours_Å": {"Si1": "Br4 2.19, Br3 2.19, Br5 2.19, Br2 2.19"}, "bader_charges_e": {"Si1": 2.72, "Br5": -0.68}}, {"state": "SiFBr₃", "formula": "SiBr₃F", "bonded_neighbours_Å": {"Si1": "F2 1.58, Br3 2.18, Br4 2.18, Br5 2.18"}, "bader_charges_e": {"Si1": 2.94, "F2": -0.86, "Br5": -0.69}}]}, "run_times": ["r²SCAN+rVV10 relaxation in our DFT code, with the learned potential PET-MAD choosing the steps, 13 runs (92 to 96 atoms): 27 to 75 s each on 16 vCPUs (AMD EPYC, AMD EPYC 9755, Intel Xeon).", "r²SCAN+rVV10 single point in our DFT code, with a search for lower electronic states, 13 runs (92 to 96 atoms): 34 to 104 s each on 16 vCPUs (AMD EPYC, AMD EPYC 9755, Intel Xeon).", "search for low forms with the learned potential PET-MAD and D3(BJ), 5 runs (92 to 96 atoms): 1,145 to 2,732 s each on 16 vCPUs (AMD EPYC).", "search for low forms with the learned potential PET-MAD and D3(BJ) (96 atoms): 1,426 s on 32 vCPUs (AMD EPYC).", "rev-vdW-DF2 single point in our DFT code, with a search for lower electronic states, 4 runs (92 to 96 atoms): 29 to 76 s each on 16 vCPUs (AMD EPYC, AMD EPYC 9755, Intel Xeon).", "RPBE single point in our DFT code, with a search for lower electronic states, 4 runs (92 to 96 atoms): 19 to 54 s each on 16 vCPUs (AMD EPYC, AMD EPYC 9755, Intel Xeon).", "HSE06-D3(BJ) single point in our DFT code, with a search for lower electronic states, 2 runs (92 to 96 atoms): 15 s each on one H200.", "ωB97M-V single point in our DFT code, with a search for lower electronic states, 2 runs (92 to 96 atoms): 20 to 52 s each on one H200.", "HSE06-D3(BJ) single point in our DFT code, with a search for lower electronic states (96 atoms): 346 s on 16 vCPUs (Intel Xeon).", "ωB97M-V single point in our DFT code, with a search for lower electronic states (96 atoms): 1,643 s on 16 vCPUs (Intel Xeon).", "search for a molecule's low forms with the learned potential OrbMol-v2, 7 runs (2 to 7 atoms): 9 to 20 s each on 8 vCPUs (AMD EPYC, Intel Xeon).", "r²SCAN+rVV10 relaxation of a molecule in our DFT code, with the learned potential OrbMol-v2 choosing the steps, 7 runs (2 to 8 atoms): 12 to 45 s each on 16 vCPUs (AMD EPYC).", "r²SCAN+rVV10 single point of a molecule in our DFT code, with a search for lower electronic states, 6 runs (2 to 5 atoms): 32 to 57 s each on 8 vCPUs (AMD EPYC).", "rev-vdW-DF2 single point of a molecule in our DFT code, with a search for lower electronic states, 6 runs (2 to 5 atoms): 18 to 42 s each on 8 vCPUs (AMD EPYC).", "RPBE single point of a molecule in our DFT code, with a search for lower electronic states, 6 runs (2 to 5 atoms): 9 to 19 s each on 8 vCPUs (AMD EPYC).", "HSE06-D3(BJ) single point of a molecule in our DFT code, with a search for lower electronic states, 3 runs (2 to 4 atoms): 19 to 23 s each on 8 vCPUs (AMD EPYC).", "ωB97M-V single point of a molecule in our DFT code, with a search for lower electronic states, 3 runs (2 to 4 atoms): 58 to 66 s each on 8 vCPUs (AMD EPYC).", "HSE06-D3(BJ) single point in our DFT code, with a search for lower electronic states (92 atoms): 12 s on one H100.", "ωB97M-V single point in our DFT code, with a search for lower electronic states (92 atoms): 25 s on one H100.", "HSE06-D3(BJ) single point of a molecule in our DFT code, with a search for lower electronic states, 4 runs (4 to 8 atoms): 8 to 11 s each on one H200.", "ωB97M-V single point of a molecule in our DFT code, with a search for lower electronic states, 3 runs (4 to 8 atoms): 12 to 17 s each on one H200.", "r²SCAN+rVV10 single point of a molecule in our DFT code, with a search for lower electronic states (8 atoms): 26 s on 16 vCPUs (AMD EPYC).", "rev-vdW-DF2 single point of a molecule in our DFT code, with a search for lower electronic states (8 atoms): 22 s on 16 vCPUs (AMD EPYC).", "RPBE single point of a molecule in our DFT code, with a search for lower electronic states (8 atoms): 11 s on 16 vCPUs (AMD EPYC).", "ωB97M-V single point of a molecule in our DFT code, with a search for lower electronic states (5 atoms): 17 s on one H100.", "r²SCAN+rVV10 single point of the bulk crystal in our DFT code, with a search for lower electronic states (8 atoms): 4 s on 16 vCPUs (AMD EPYC).", "rev-vdW-DF2 single point of the bulk crystal in our DFT code, with a search for lower electronic states (8 atoms): 5 s on 16 vCPUs (AMD EPYC).", "RPBE single point of the bulk crystal in our DFT code, with a search for lower electronic states (8 atoms): 4 s on 16 vCPUs (AMD EPYC).", "HSE06-D3(BJ) single point of the bulk crystal in our DFT code, with a search for lower electronic states (8 atoms): 83 s on 16 vCPUs (AMD EPYC).", "ωB97M-V single point of the bulk crystal in our DFT code, with a search for lower electronic states (8 atoms): 22 s on one H200."]}